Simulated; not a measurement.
{"material": "amorphous C₅₀N₂₅Si₂₅ at 3.256 g/cm³", "family": "covalent amorphous films", "design": {"base": "C", "second": "Si", "second_percent": 25, "third": "N", "third_percent": 25, "fourth": null, "fourth_percent": 0, "packing": 105}, "nominal_atomic_percent": {"C": 50.0, "N": 25.0, "Si": 25.0}, "method": "One cell of this glass, which learned potentials quenched from the melt and DFT then relaxed. One cell's values scatter about the glass's. Springs hindered gas molecules from forming while it was hot, and where there is Si they also hinder any O from bonding to C or H. The density is an input. So fast a quench leaves far more dangling bonds than a real film has, and the composition may really crystallise or unmix. VASP then calculated the cells in r²SCAN+rVV10 at one k-point, without spin. A cell counts as relaxed if no force is over 0.15 eV/Å. A learned potential proposes how the ions follow a strain or a field, and directions in which it slides are pinned. That can leave one cell's modulus a fifth too high. The moduli are Voigt's averages, an upper bound. Neighbours are counted within 0.4 Å of the sum of their covalent radii but not across four-membered rings, and their means are over the atoms other than hydrogen. The mean bond length averages each kind of bond's median, and leaves out bonds to hydrogen. The formation energy is from the elements' crystals and molecules, whose runs had their own cutoff and k-meshes, with no correction. The electrons' responses are plain r²SCAN's. The spectrum is of independent electrons on a finer mesh, with the empty bands raised by HSE06's shift. The index is at 633 nm, from ε∞ in a finite field, with that spectrum's dispersion. A defect's absorption can pull a cell's index below √ε∞.", "check_against_measurements": {"summary": "Against measurements on deposited films, at their measured densities, this method's mean error, and its root-mean-square error in a change, were: Young's modulus 15% high and 31% (9 cases, and 4 with no value); index 31% high and 76% (10 cases, and 7 with no value); dielectric constant κ 4% low and 23% (13 cases, and 1 with no value). Over amorphous materials of all sorts, they were 1% high and 2% for 50 bond lengths, and 1% high and 13% for 53 coordination numbers. The index did no better than predicting no change. No formation energy or thermal conductivity was compared.", "properties": {"Young's modulus": {"bar": "missed, with an error in a change of 31%, against a bar of 22% and 143% for predicting no change", "least_change_taken_as_resolved": "37%"}, "dielectric constant κ": {"bar": "missed, with an error in a change of 23%, against a bar of 15% and 40% for predicting no change", "least_change_taken_as_resolved": "27%"}, "mean bond length": {"bar": "missed, with an error in a change of 2.7% among films, against a bar of 2% and 22% for predicting no change", "least_change_taken_as_resolved": "4%"}, "mean coordination number": {"bar": "missed, with an error in a change of 13% (15% among films), against a bar of 10% and 69% for predicting no change", "least_change_taken_as_resolved": "17%"}}, "failed": {"refractive index": "an error in a change of 76%, against a bar of 3.5% and 18% for predicting no change"}}, "caution": "Some of these results are doubtful; see the notes after them.", "atoms_in_the_cell": {"C": 48, "N": 24, "Si": 24}, "density_g_per_cm3": 3.256, "youngs_modulus_gpa": 390.977, "mean_coordination": 3.604, "mean_bond_length_angstrom": 1.663, "formation_energy_ev_per_atom": -0.038, "pressure_gpa": 10.89, "bulk_modulus_gpa": 263.344, "shear_modulus_gpa": 156.072, "hse06_gap_between_levels_at_gamma_ev": 1.835, "failures": ["It gave no response to a field. Its ε∞ was very uneven or far too large, as a level in the gap can make it, and is left out."], "structure_from_the_learned_potential": {"cubic_cell_side_angstrom": 9.319, "positions_angstrom": {"C": [[1.438, 0.993, 0.244], [1.994, 2.167, 0.976], [4.257, 1.002, 7.358], [2.897, 0.349, 7.654], [1.033, 4.158, 1.901], [3.977, 2.312, 8.018], [7.497, 8.072, 7.323], [5.474, 0.597, 3.803], [5.561, 0.894, 5.127], [2.764, 8.533, 6.681], [6.562, 7.801, 0.4], [6.856, 0.835, 5.918], [0.052, 2.684, 8.396], [8.897, 8.629, 6.781], [7.559, 8.186, 8.833], [2.644, 0.019, 9.167], [5.266, 0.517, 0.236], [5.514, 0.498, 8.023], [1.938, 1.534, 7.301], [4.264, 7.11, 1.71], [4.411, 8.611, 1.835], [3.822, 8.392, 4.333], [4.892, 2.866, 8.989], [7.952, 2.556, 8.108], [5.949, 6.606, 0.138], [0.992, 2.767, 1.911], [4.372, 0.759, 5.9], [0.775, 1.346, 8.224], [3.246, 1.648, 1.737], [2.712, 2.643, 7.978], [0.797, 3.741, 8.744], [7.212, 2.143, 9.154], [3.46, 9.133, 5.507], [6.549, 9.267, 7.122], [9.187, 0.215, 7.934], [4.654, 6.352, 0.561], [2.937, 1.066, 3.168], [2.147, 4.919, 1.55], [5.905, 8.875, 1.237], [3.819, 0.414, 0.831], [2.185, 3.335, 9.162], [5.867, 1.737, 8.987], [4.016, 7.056, 4.361], [5.201, 4.254, 8.458], [3.032, 4.388, 0.57], [4.187, 0.029, 3.269], [8.52, 9.122, 9.073], [3.959, 5.266, 9.091]], "N": [[1.457, 4.812, 4.469], [5.749, 5.958, 6.427], [1.219, 7.663, 4.608], [2.302, 7.917, 9.249], [7.571, 8.285, 3.898], [3.706, 7.458, 7.091], [7.957, 5.246, 7.801], [8.219, 3.544, 3.616], [6.307, 5.601, 3.455], [9.274, 3.022, 5.864], [8.971, 6.218, 2.961], [8.31, 5.91, 5.338], [0.346, 0.901, 4.439], [3.739, 4.62, 5.867], [6.382, 3.495, 5.538], [0.123, 6.355, 0.411], [4.033, 4.351, 3.142], [2.163, 6.227, 2.136], [2.611, 2.262, 4.343], [8.109, 1.203, 2.263], [7.598, 4.457, 1.068], [0.795, 8.577, 2.178], [5.941, 2.9, 2.43], [1.387, 6.204, 7.307]], "Si": [[6.823, 0.077, 2.767], [9.163, 4.426, 4.895], [1.29, 7.341, 1.122], [2.851, 6.612, 8.243], [7.599, 2.524, 6.333], [1.229, 6.267, 3.635], [7.646, 6.579, 3.881], [9.184, 2.192, 3.207], [7.363, 2.813, 1.493], [4.659, 5.986, 3.107], [1.132, 7.636, 6.359], [1.344, 1.957, 5.558], [6.769, 5.054, 9.016], [1.503, 9.098, 3.634], [3.002, 3.965, 4.443], [8.943, 5.249, 1.624], [6.471, 3.871, 3.791], [7.324, 6.327, 6.673], [0.006, 0.393, 1.201], [4.343, 3.198, 1.692], [4.205, 6.335, 5.93], [8.278, 9.249, 5.135], [0.253, 5.417, 8.312], [5.27, 4.31, 6.577]]}}, "structure_relaxed_by_dft": {"cubic_cell_side_angstrom": 9.319, "positions_angstrom": {"C": [[1.422, 0.975, 0.238], [1.967, 2.163, 0.938], [4.259, 0.884, 7.298], [2.864, 0.307, 7.63], [1.141, 4.213, 1.907], [4.027, 2.248, 7.839], [7.495, 8.055, 7.361], [5.401, 0.537, 3.77], [5.527, 0.788, 5.09], [2.709, 8.493, 6.676], [6.5, 7.791, 0.43], [6.817, 0.747, 5.876], [0.056, 2.697, 8.348], [8.856, 8.627, 6.866], [7.51, 8.165, 8.892], [2.622, 0.012, 9.135], [5.261, 0.532, 0.166], [5.413, 0.2, 7.959], [1.916, 1.495, 7.295], [3.958, 6.944, 1.726], [4.308, 8.622, 1.812], [3.376, 8.4, 4.178], [5.033, 2.842, 8.611], [7.923, 2.613, 8.119], [5.851, 6.606, 0.155], [0.914, 2.801, 1.829], [4.341, 0.626, 5.853], [0.741, 1.335, 8.226], [3.232, 1.68, 1.693], [2.747, 2.56, 7.953], [0.846, 3.734, 8.688], [7.244, 2.238, 9.227], [3.385, 9.063, 5.472], [6.487, 9.184, 7.136], [9.168, 0.184, 8.009], [4.595, 6.283, 0.56], [2.902, 1.12, 3.107], [2.28, 4.868, 1.541], [5.827, 8.855, 1.243], [3.791, 0.419, 0.797], [2.239, 3.28, 9.127], [5.844, 1.906, 9.19], [3.521, 6.89, 4.319], [5.231, 4.285, 8.405], [3.202, 4.226, 0.59], [4.1, 0.025, 3.237], [8.459, 9.139, 9.124], [3.975, 5.187, 9.073]], "N": [[1.513, 4.78, 4.497], [5.726, 6.03, 6.287], [0.951, 7.685, 4.699], [2.271, 7.918, 9.206], [7.575, 8.257, 3.856], [3.67, 7.432, 7.095], [7.917, 5.273, 7.817], [8.213, 3.533, 3.57], [6.356, 5.679, 3.428], [9.244, 3.015, 5.796], [9.197, 6.174, 3.044], [8.282, 5.863, 5.339], [0.383, 0.861, 4.466], [3.734, 4.595, 5.934], [6.358, 3.48, 5.502], [0.166, 6.36, 0.418], [4.14, 4.307, 3.269], [2.442, 6.312, 1.966], [2.598, 2.268, 4.34], [8.117, 1.157, 2.335], [7.665, 4.537, 1.088], [0.827, 8.557, 2.202], [6.016, 2.946, 2.381], [1.337, 6.167, 7.29]], "Si": [[6.795, 0.059, 2.772], [9.185, 4.464, 4.815], [1.291, 7.366, 1.111], [2.802, 6.563, 8.222], [7.563, 2.486, 6.292], [1.634, 6.339, 3.822], [7.793, 6.583, 3.844], [9.24, 2.173, 3.233], [7.58, 2.874, 1.572], [4.669, 5.993, 3.209], [1.06, 7.624, 6.399], [1.323, 1.95, 5.541], [6.765, 5.093, 9.068], [1.616, 9.029, 3.674], [3.019, 3.93, 4.526], [9.035, 5.281, 1.672], [6.446, 3.915, 3.769], [7.308, 6.335, 6.65], [9.318, 0.373, 1.25], [4.369, 3.208, 1.854], [4.122, 6.345, 5.887], [8.334, 9.162, 5.124], [0.221, 5.407, 8.32], [5.31, 4.381, 6.53]]}}, "notes_on_the_results": {"known_limit": "A later test found that the cells of amorphous C₅₀N₂₅Si₂₅ at 3.256 g/cm³ (a packing of 105) have partly unmixed. On average, C is 79% of the atoms in a cell's richer half and 13% in the other, where a random mix would give about 59% and 41%. The means over the cells may therefore depend on their size, and needn't be a uniform film's. "}, "run_times": ["melt and quenches on learned NEPs in LAMMPS, and an anneal on PET-MAD-S 1.6, 6 runs (96 atoms): 4,842 to 4,914 s each on 4 vCPUs (AMD EPYC).", "r²SCAN+rVV10 relaxation in VASP, 5 runs (96 atoms): 186 to 695 s each on 16 vCPUs (AMD EPYC, Intel Xeon).", "r²SCAN response to a field in VASP, 3 runs (96 atoms): 455 to 1,178 s each on 16 vCPUs (AMD EPYC, Intel Xeon).", "a step, with no result: 4,289 s on 16 vCPUs (AMD EPYC).", "r²SCAN+rVV10 elastic constants in VASP, 5 runs (96 atoms): 586 to 1,563 s each on 16 vCPUs (AMD EPYC, Intel Xeon).", "HSE06 levels in VASP, 3 runs (96 atoms): 43 to 69 s each on 16 vCPUs (AMD EPYC, Intel Xeon).", "r²SCAN optical spectrum in VASP, 3 runs (96 atoms): 191 to 277 s each on 16 vCPUs (AMD EPYC, Intel Xeon).", "r²SCAN+rVV10 force constants in VASP, 2 runs (96 atoms): 502 to 586 s each on 16 vCPUs (AMD EPYC)."]}